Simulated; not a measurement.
{"formula": "EuMgPd", "space_group": "Pnma", "property": "Mössbauer parameters", "of": {"nucleus": "151Eu"}, "method": {"name": "r²SCAN", "program": "dft", "known_error": "In our tests its isomer shifts missed 26 measured ones by 1.3 mm/s on average, of a range of 14."}, "notes": ["The parameters are for atoms at rest. Velocities are for the γ ray of 21.54 keV. The coupling is eQVzz, for the ground level's tabulated quadrupole moment Q of +903 mb (Stone, IAEA, INDC(NDS)-0833, 2021).", "The isomer shift is against EuF₃, from the density at the nucleus by a straight line that is fitted to the measured shifts of 26 sites. It spreads the shifts of Eu(II) about half as widely again as they are measured. For Eu(III) it has held only in oxides and a fluoride. Beside Cl and Br, r²SCAN left that ion partly divalent, and its shift 4 mm/s too low. We haven't compared this nucleus's calculated couplings with measured ones.", "Spin–orbit coupling is left out, which can move the gradients at and beside Eu. In our tests it moved some heavy elements' by next to nothing, and Bi's in Bi₂Se₃ by over half.", "The gradients are those of the magnetic state, whose order, uneven filling of the orbitals or slight distortion can give a site a gradient or an asymmetry that the structure's symmetry forbids.", "In a metal, Eu that is really trivalent or of intermediate valence can come out too nearly divalent, with a shift that is several mm/s too low.", "The remaining notes are on the crystal's structure and ground state.", "r²SCAN puts Eu's filled 4f levels too high, which narrows the gap of a compound of divalent Eu or closes it, and its volume can be 5% too small.", "r²SCAN can choose the wrong magnetic order in a metal."], "caution": "The crystal's structure or ground state is in some doubt; see the notes after the results.", "values": {"sites": {"Eu": {"isomer_shift_mm_per_s": -5.7, "quadrupole_coupling_mm_per_s": 8.52, "Vzz_1e21_V_per_m2": 6.78, "asymmetry": 0.22, "Vzz_axis": "at 26° to its shortest bond (to Pd)"}}}, "structure": {"cell": {"a": 7.458, "b": 4.361, "c": 8.638}, "sites": [["Eu", "4c", 0.0336, 0.25, 0.1764], ["Mg", "4c", 0.1352, 0.25, 0.5597], ["Pd", "4c", 0.2703, 0.25, 0.8756]], "relaxed_in": "r²SCAN", "starting_structure": "a measured one from the Crystallography Open Database"}, "ground_state": {"method": "r²SCAN", "program": "dft", "energy_above_hull_meV_per_atom": 0, "magnetic_order": "ferromagnetic", "kind_of_order_is_decided_in_this_method": false}, "notes_on_the_results": {"notes": ["No hyperfine field is given, since in our tests at Eu and Gd its contact part was 3 to 8 times the whole measured field.", "The remaining notes are on the crystal's structure and ground state.", "Learned potentials relaxed some other structures of this formula and put them higher, and DFT didn't calculate them, so one may still be lower.", "The magnetic order is undecided, since the lowest states are too close to rank with confidence."]}, "run_times": {"this_property": ["r²SCAN single point with electric field gradients, 2 runs (12 atoms, spin-polarised): 52 s (320 k-points) and 85 s (660 k-points) on 16 vCPUs (AMD EPYC)."]}}